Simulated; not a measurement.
{"formula": "Cs3K2CuSb2", "space_group": "R-3m", "property": "relaxed structure and formation energy", "method": {"name": "r²SCAN+rVV10", "program": "dft"}, "notes": ["A learned potential took the relaxation's first steps, and DFT finished it. No distortion of lower symmetry was looked for, except any that an order of spins or orbitals brings, so the crystal may be unstable against one.", "The values with spin–orbit coupling rest on a further run, with no atom moved. All the others leave it out.", "The hull is built from a list of measured and predicted phases of these elements, in the same method. Most of those were relaxed by a learned potential and then loosely by DFT, which in a few left the potential's cell as it was.", "In our tests the cohesive energies of 22 transition metals missed by 0.4 eV per atom on average, and a compound carries its elements' errors in proportion.", "A label such as Cs1 counts that element's sites, in the structure's order.", "The formation energy is relative to bcc Cs, bcc K, fcc Cu and rhombohedral Sb.", "Our list of phases has no other structure of this formula, so none was compared.", "The gap in r²SCAN+rVV10 is typically 20 to 30% too narrow, by our tests.", "With spin–orbit coupling a gap in r²SCAN+rVV10 is usually too narrow, so it needn't be nearer the real one than the gap without."], "structure": {"cell": {"a": 6.176, "c": 28.264}, "sites": [["Cs", "3a", 0, 0, 0], ["Cs", "6c", 0, 0, 0.142], ["K", "6c", 0, 0, 0.2854], ["Cu", "3b", 0, 0, 0.5], ["Sb", "6c", 0, 0, 0.4118]], "relaxed_in": "r²SCAN+rVV10", "before_relaxation": {"source": "a calculated one from the Open Quantum Materials Database", "space_group": "R-3m", "cell": {"a": 6.283, "c": 28.885}, "sites": [["Cs", "3a", 0, 0, 0], ["Cs", "6c", 0, 0, 0.1394], ["K", "6c", 0, 0, 0.2841], ["Cu", "3b", 0, 0, 0.5], ["Sb", "6c", 0, 0, 0.4121]]}}, "values": {"formation_energy_eV_per_atom": -0.528, "energy_above_hull_meV_per_atom": 0, "cohesive_energy_eV_per_atom": 2.27, "band_gap_eV": 1.67, "gap_is_direct": false, "least_direct_gap_eV": 1.72, "density_g_per_cm3": 4.18, "volume_Å3_per_atom": 38.9, "magnetic_order": "none", "formation_energy_with_spin_orbit_eV_per_atom": -0.529, "band_gap_with_spin_orbit_eV": 1.54, "least_direct_gap_with_spin_orbit_eV": 1.58, "dimensions_of_bonding": 3, "is_polar": false, "nearest_neighbours_Å": {"Cu–Sb": 2.49, "K–Sb": 3.57, "Cs–Cu": 3.63, "Cs–K": 3.81}, "neighbours": {"Cs1": "6 K at 3.81 Å, 2 Cs at 4.01 Å and 6 Sb at 4.20 Å", "Cs2": "3 Cu at 3.63 Å, 4 Cs (3 at 3.83 and 1 at 4.01 Å), 3 Sb at 3.99 Å and 4 K (1 at 4.05 and 3 at 4.45 Å) [3 more Sb at 4.78 Å]", "K": "4 Sb (1 at 3.57 and 3 at 3.67 Å) and 7 Cs (3 at 3.81, 1 at 4.05 and 3 at 4.45 Å)", "Cu": "2 Sb at 2.49 Å (180° apart) and 6 Cs at 3.63 Å", "Sb": "1 Cu at 2.49 Å, 4 K (1 at 3.57 and 3 at 3.67 Å) and 6 Cs (3 at 3.99 and 3 at 4.20 Å) [3 more Cs at 4.78 Å]"}, "lowest_mixture_of_other_formulas": [{"formula": "CsK2Sb", "space_group": "Fm-3m", "share_of_atoms": 0.5, "formation_energy_eV_per_atom": -0.595, "structure_is_from": "the Materials Project"}, {"formula": "Cs2Sb", "space_group": "Pnma", "share_of_atoms": 0.375, "formation_energy_eV_per_atom": -0.616, "structure_is_from": "the Materials Project"}, {"formula": "Cu", "share_of_atoms": 0.125}], "energy_above_that_mixture_meV_per_atom": 0}, "notes_on_the_results": {"notes": ["The relaxed crystal is itself among the listed phases, one from OQMD.", "No moments survive from a start with parallel spins.", "The band gap is indirect, from the zone-boundary point k = (0, 0, 1.5) to Γ. The least direct gap lies at the zone-boundary point k = (0, 0, 1.5). Here k is in the reciprocal axes of the conventional cell."], "on_the_method": {"known_error": "On compounds with a large volume per atom in our tests, it missed measured formation enthalpies by 0.06 eV per atom and volumes by 1.7% on average. Its competing phases and elements may have used any of our builds. Put on one zero, their energies agreed within 0.13 meV per atom in nine of ten, but about one magnetic run in fifty ended in another state."}}, "run_times": {"relaxation_and_ground_state": ["The learned potential PET-MAD, first guess at the structure, which DFT may not use (8 atoms): 13 s on 4 vCPUs (Intel Xeon).", "r²SCAN+rVV10 single point, 2 runs (8 atoms): 10 s (25 k-points) and 11 s (32 k-points, spin-polarised) on 4 vCPUs (Intel Xeon).", "r²SCAN+rVV10 relaxation (8 atoms, 32 k-points, 6 steps): 15 s on 4 vCPUs (Intel Xeon).", "r²SCAN+rVV10 relaxation (8 atoms, 196 k-points, 3 steps): 8 s on 16 vCPUs (AMD EPYC).", "r²SCAN+rVV10 single point with band energies, 2 runs (8 atoms, 32 k-points): 11 s (bands at 6 k-points) and 18 s (bands at 39 k-points) on 4 vCPUs (Intel Xeon).", "r²SCAN+rVV10+SOC single point with band energies, 2 runs (8 atoms, 25 k-points): 4 s (bands at 6 k-points) and 10 s (with a search for the band edges over many further k-points) on 16 vCPUs (AMD EPYC).", "Together these used 11 vCPU-minutes."]}}